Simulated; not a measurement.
{"formula": "TiNbO4", "space_group": "P2_1/c", "property": "electronic permittivity and Born charges", "method": {"name": "HSE06 perturbation theory, with the ions held, on the structure from r²SCAN+U (U = 1.4 eV on Ti), in its magnetic order", "program": "dft", "known_error": "In our tests of HSE06 on 15 magnetic insulators, beside four in which it gave no value or didn't finish, the electronic permittivity was typically 6% from the measured one, and no crystal's mean error was much over 10%, except in two compounds of Eu, whose values were 20 and 51% too high."}, "notes": ["The indices and the reflectance, at normal incidence, hold well below the gap and above the vibrations, and the polarisability is by Clausius and Mossotti's relation. A single permittivity is a mean over directions, and the single index and the reflectance follow from the mean electronic permittivity. The principal indices are listed lowest first, and the birefringence is their spread.", "Tensors have x along a and y in the plane of a and b, and a Born tensor is that of the atom at its site's listed position, with a row for each direction of the field. An element's sites are numbered in the structure's order.", "The remaining notes are on the crystal's structure and ground state.", "r²SCAN+U can choose the wrong magnetic order, or give one to a crystal that really has none.", "A U can give moments to a compound with one d electron that really has none, as it does the metal SrVO₃, and VO₂, whose ions really pair."], "caution": "Some of these results are doubtful; see the notes after them.", "values": {"electronic_permittivity": 5.93, "refractive_index": 2.44, "principal_refractive_indices": [2.323, 2.326, 2.645], "birefringence": 0.322, "reflectance_below_the_gap": 0.175, "electronic_polarisability_Å3_per_formula_unit": 10.2, "electronic_permittivity_tensor": [[5.85, 0, 0.71], [0, 5.39, 0], [0.71, 0, 6.56]], "born_charges_e": [{"site": "Ti", "mean": 3.79, "tensor": [[4.11, 1.68, -0.23], [1.29, 4.11, -1.06], [-0.25, -0.38, 3.15]]}, {"site": "Nb", "mean": 8.07, "tensor": [[7.6, -0.06, 0.55], [0.49, 7.55, -0.02], [0.36, -0.69, 9.05]]}, {"site": "O1", "mean": -2.88, "tensor": [[-3.21, 1.27, -0.63], [1.52, -2.71, -0.28], [-0.13, -0.65, -2.71]]}, {"site": "O2", "mean": -3.05, "tensor": [[-2.65, -1.41, 0.47], [-1.15, -3.12, 1.46], [0.08, 1.1, -3.39]]}]}, "structure": {"cell": {"a": 5.616, "b": 4.728, "c": 5.652, "beta": 114.12}, "sites": [["Ti", "2a", 0, 0, 0], ["Nb", "2d", 0.5, 0, 0.5], ["O", "4e", 0.162, 0.1981, 0.3648], ["O", "4e", 0.3574, 0.7073, 0.665]], "relaxed_in": "r²SCAN+U (U = 1.4 eV on Ti)", "starting_structure": "a calculated one from the Alexandria database"}, "ground_state": {"method": "r²SCAN+U", "program": "dft", "energy_above_hull_meV_per_atom": 6, "magnetic_order": "antiferromagnetic"}, "notes_on_the_results": {"notes": ["Where the gap without exact exchange is narrow or closed, as it is here, HSE06's electronic permittivity can be far off.", "The structure's stability wasn't tested in HSE06. In PBEsol+U a vibration at Γ is imaginary, at 84i cm⁻¹.", "The remaining notes are on the crystal's structure and ground state.", "The crystal lies 6 meV per atom above another structure of this formula, one from Alexandria in space group C2/m."]}, "run_times": {"this_property": ["HSE06 single point (24 atoms, 36 k-points, spin-polarised): 9.4 min on 16 vCPUs (Intel Xeon).", "HSE06 DFPT permittivity and Born charges with their ground state (24 atoms, 36 k-points, further k-points of its own for the field's response, spin-polarised): 22 min on 32 vCPUs (Intel Xeon).", "Together these used 14 vCPU-hours."]}}